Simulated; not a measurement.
{"formula": "UTi2O6", "space_group": "C2/m", "property": "a calculation that gave no result", "of": {"calculation": "the dielectric response"}, "method": {"name": "the dielectric response, for the crystal as relaxed in r²SCAN+U (U = 1 eV on uranium and 1.4 eV on Ti)", "program": "dft"}, "notes": ["Perturbation theory here doesn't take r²SCAN+U with spin. So this calculation moves atoms for the vibrations and the Born charges, and takes the electronic permittivity from HSE06, or failing that from PBEsol. It also repeats the whole in PBEsol, for comparison.", "The remaining notes are on the crystal's structure and ground state.", "The ground state's moments on uranium are the spins alone, without the orbital moments that spin–orbit coupling brings. The real moments on uranium, and their order, may be quite different, or they may vanish.", "In our tests on UO₂, CeO₂ and CeF₃, the gap in r²SCAN+U was about 1 to 3 eV too narrow (against the measured gaps in Chen and Kaltsoyannis, J. Phys. Chem. C 126, 11426, 2022; Lukens et al., Chemical Science, 2023; and Itoh et al., Journal of Luminescence, 2009).", "With spin–orbit coupling a gap in r²SCAN+U is usually too narrow, so it needn't be nearer the real one than the gap without.", "r²SCAN+U can choose the wrong magnetic order, or give one to a crystal that really has none."], "caution": "The crystal's structure or ground state is in some doubt; see the notes after the results.", "structure": {"cell": {"a": 9.867, "b": 3.792, "c": 6.914, "beta": 118.93}, "sites": [["U", "2a", 0, 0, 0], ["Ti", "4i", 0.1778, 0, 0.6102], ["O", "4i", 0.0235, 0, 0.6929], ["O", "4i", 0.2796, 0, 0.4052], ["O", "4i", 0.348, 0, 0.8947]], "relaxed_in": "r²SCAN+U (U = 1 eV on uranium and 1.4 eV on Ti)", "starting_structure": "a measured one from the Crystallography Open Database"}, "ground_state": {"method": "r²SCAN+U", "program": "dft", "energy_above_hull_meV_per_atom": 0, "magnetic_order": "ferromagnetic", "kind_of_order_is_decided_in_this_method": false}, "notes_on_the_results": {"notes": ["The electrons, or their response, did not reach self-consistency.", "The remaining notes are on the crystal's structure and ground state.", "The magnetic order is undecided, since the lowest states are too close to rank with confidence.", "The gap depends on the order: in r²SCAN+U and on the same k-points, another state, with opposed spins and no net moment, has a gap that is 0.06 eV wider."]}, "run_times": {"this_calculation": ["r²SCAN+U finite-difference Γ-point phonons with their ground state, with its SCF unconverged, 2 runs (9 atoms, 192 k-points, spin-polarised): 3.9 to 8.2 min each on 16 vCPUs (Intel Xeon)."]}}